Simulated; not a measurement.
{"formula": "LaMg4Rh", "space_group": "Pmma", "property": "surface energy and work function", "of": {"face": "(1 0 0)", "termination": "half a plane of Mg, with Mg at 0.51 Å and LaMgRh at 2.10 Å beneath it as cut"}, "method": {"name": "r²SCAN on a slab", "program": "dft", "known_error": "In our r²SCAN tests, work functions were 0.2 eV too low on average and up to 0.7 (37 faces of 16 crystals), and five elements' mean surface energies within 21% of measurement; compounds' are untested."}, "notes": ["The surface stress is rough: in our test on one face of a metal, it went from 0.8 to 1.9 N/m with the mesh and the thickness.", "The cut leaves half of one plane on each side, and a face that ends in a whole plane can have very different values.", "The cut breaks 21.0 Mg–Mg (3.08 to 3.25 Å), 12.0 La–Mg (3.57 Å) and 3.0 Mg–Rh (2.70 Å) bonds per nm², for the two new faces together.", "The slab is bare and stoichiometric. A learned potential (PET-OMat) chose its cut and starting positions, from which r²SCAN relaxed it. A reconstruction may have been missed, and no other thickness was tried."], "values": {"surface_energy_J_per_m2": 0.93, "work_function_eV": 3.3, "tensile_surface_stress_averaged_over_directions_N_per_m": 0.5, "outer_atoms_move_out_from_slab_middle_A": {"Mg": -0.23}}, "structure": {"cell": {"a": 8.388, "b": 4.491, "c": 7.439}, "sites": [["La", "2e", 0.25, 0, 0.4221], ["Mg", "2a", 0, 0, 0], ["Mg", "2f", 0.25, 0.5, 0.0365], ["Mg", "4j", 0.061, 0.5, 0.7071], ["Rh", "2e", 0.25, 0, 0.7719]], "relaxed_in": "r²SCAN", "starting_structure": "a calculated one from the Alexandria database", "slab": {"atoms": 48, "thickness_A": 16.8, "surface_cell": {"a": 7.44, "b": 8.98, "gamma": 90.0}}}, "ground_state": {"method": "r²SCAN", "program": "dft", "energy_above_hull_meV_per_atom": 0, "magnetic_order": "none"}, "notes_on_the_results": {"notes": ["Another cut of this face gives 0.94 J/m², as the mean of its two sides."]}, "run_times": {"this_property": ["The learned potential PET-OMat, first guess at the structure, which DFT may not use (12 atoms): 13 s on 4 vCPUs (AMD EPYC).", "The learned potential PET-OMat, screening and relaxations of candidate slabs, 3 runs (at most 112 atoms): from 60 s (1 face) to 3.8 min (12 faces) on 16 vCPUs (AMD EPYC), summing to 5.9 min.", "r²SCAN relaxation in a fixed cell, 8 runs (cell with vacuum): from 34 s (24 atoms, 45 k-points, 5 steps) to 3.7 min (48 atoms, 20 k-points, 6 steps) on 16 vCPUs (Intel Xeon), summing to 16 min.", "r²SCAN single point, 14 runs: from 32 s (12 atoms, 832 k-points) to 4.1 min (48 atoms, 52 k-points, cell with vacuum) on 16 vCPUs (Intel Xeon), summing to 17 min.", "Together these used 10 vCPU-hours.", "These runs were for 8 cuts of its faces together."]}}